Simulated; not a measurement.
{"formula": "Ca2ZrSnO6", "space_group": "R3", "property": "Raman spectrum", "method": {"name": "harmonic modes at Γ, from force constants, Born charges and Raman tensors by perturbation theory in r²SCAN, with Placzek's formula for a powder's areas at 532 nm and 300 K, off resonance", "program": "The DFT code, with our own scripts for the modes, their symmetries and their areas", "known_error": "In our tests on 40 insulators, half of 110 measured Raman lines were met within 1.4%, and nine in ten within 7%; the line of largest area was the one that is measured strongest in 8 of 10 crystals (whose spectra we took from memory), and no efficiency was set against a measured one."}, "notes": ["Strongest means of largest area. Widths aren't calculated, and a narrow line may stand taller.", "Only a few kinds of bond are examined in naming a mode's motion, so it may also stretch others.", "Polar modes are given at their transverse frequencies, with only the Raman area that is scattered within about 15 cm⁻¹ of those. Their longitudinal and oblique waves scatter at other frequencies, and are left out of the lines, the total and the shares.", "Stability away from Γ wasn't calculated.", "The values leave out spin–orbit coupling.", "The remaining notes are on the crystal's structure and ground state.", "The gap in r²SCAN is typically 20 to 30% too narrow, by our tests."], "caution": "Some of these results are doubtful; see the notes after them.", "structure": {"cell": {"a": 5.631, "c": 14.148}, "sites": [["Ca", "3a", 0, 0, 0], ["Ca", "3a", 0, 0, 0.4991], ["Zr", "3a", 0, 0, 0.2274], ["Sn", "3a", 0, 0, 0.7259], ["O", "9b", 0.0771, 0.344, 0.799], ["O", "9b", 0.0805, 0.732, 0.3002]], "relaxed_in": "r²SCAN", "starting_structure": "a calculated one from the Alexandria database"}, "values": {"lines_allowed_by_symmetry": 18, "strongest_line_cm-1": 532, "strongest_line_percent_of_area": 18, "strongest_line_efficiency_1e-9_per_cm_per_sr": 43, "total_efficiency_1e-9_per_cm_per_sr": 240, "lines": [{"frequency_cm-1": 168, "symmetry": "A", "area_percent_of_strongest": 3, "kinetic_energy_and_motion": "Ca 84%"}, {"frequency_cm-1": 173, "symmetry": "E", "area_percent_of_strongest": 3, "kinetic_energy_and_motion": "O 79%, Ca 20%"}, {"frequency_cm-1": 176, "symmetry": "A", "area_percent_of_strongest": 4, "kinetic_energy_and_motion": "Ca 73%, O 21%"}, {"frequency_cm-1": 208, "symmetry": "E", "area_percent_of_strongest": 46, "kinetic_energy_and_motion": "O 43%, Ca 42%"}, {"frequency_cm-1": 239, "symmetry": "E", "area_percent_of_strongest": 19, "kinetic_energy_and_motion": "O 33%, Sn 27%, Ca 22%"}, {"frequency_cm-1": 246, "symmetry": "E", "area_percent_of_strongest": 45, "kinetic_energy_and_motion": "Ca 54%, O 29%"}, {"frequency_cm-1": 255, "symmetry": "A", "area_percent_of_strongest": 9, "kinetic_energy_and_motion": "O 58%, Sn 26%"}, {"frequency_cm-1": 290, "symmetry": "A", "area_percent_of_strongest": 5, "kinetic_energy_and_motion": "Zr 52%, Sn 26%"}, {"frequency_cm-1": 295, "symmetry": "E", "area_percent_of_strongest": 19, "kinetic_energy_and_motion": "Ca 33%, Zr 28%, O 24%"}, {"frequency_cm-1": 325, "symmetry": "A", "area_percent_of_strongest": 92, "kinetic_energy_and_motion": "O 98%"}, {"frequency_cm-1": 343, "symmetry": "E", "area_percent_of_strongest": 30, "kinetic_energy_and_motion": "O 73%"}, {"frequency_cm-1": 353, "symmetry": "A", "area_percent_of_strongest": 2, "kinetic_energy_and_motion": "O 90%"}, {"frequency_cm-1": 421, "symmetry": "A", "area_percent_of_strongest": 8, "kinetic_energy_and_motion": "O 98%"}, {"frequency_cm-1": 432, "symmetry": "E", "area_percent_of_strongest": 99, "kinetic_energy_and_motion": "O 100%"}, {"frequency_cm-1": 532, "symmetry": "E", "area_percent_of_strongest": 100, "kinetic_energy_and_motion": "O 98%; stretches Sn–O and Zr–O"}, {"frequency_cm-1": 567, "symmetry": "A", "area_percent_of_strongest": 32, "kinetic_energy_and_motion": "O 96%; stretches Sn–O and Zr–O"}, {"frequency_cm-1": 590, "symmetry": "E", "area_percent_of_strongest": 11, "kinetic_energy_and_motion": "O 97%; stretches Sn–O and Zr–O"}, {"frequency_cm-1": 759, "symmetry": "A", "area_percent_of_strongest": 28, "kinetic_energy_and_motion": "O 100%; stretches Sn–O and Zr–O"}], "optical_modes_by_where_symmetry_allows_them": {"Raman and infrared": "9A + 9E"}, "mean_electronic_permittivity": 3.96}, "ground_state": {"method": "r²SCAN", "program": "dft", "energy_above_hull_meV_per_atom": 21, "magnetic_order": "none"}, "notes_on_the_results": {"notes": ["The line at 432 cm⁻¹ is 99% as strong as the strongest, so a small error could make them change places.", "For the three strongest lines, the sites with at least 15% of the kinetic energy are: O2 (60%) and O1 (38%) in the E line at 532 cm⁻¹; O2 (55%) and O1 (45%) in the E line at 432 cm⁻¹; O2 (57%) and O1 (42%) in the A line at 325 cm⁻¹. An element's sites are numbered in the structure's order.", "The remaining notes are on the crystal's structure and ground state.", "The crystal lies 21 meV per atom above another structure of this formula, one from our own calculations in space group P2_1/c."]}, "run_times": {"this_property": ["r²SCAN DFPT Γ-point phonons, permittivity and Born charges with their ground state (10 atoms, 4×4×4 k-mesh, further k-points of its own for the field's response): 14 s on 16 vCPUs (AMD EPYC).", "r²SCAN DFPT Raman tensors and χ⁽²⁾ with their ground state (10 atoms, 3×3×3 k-mesh, 5×5×5 k-mesh for the density and further k-points of its own for the field's response): 79 s on 16 vCPUs (Intel Xeon).", "Together these used 25 vCPU-minutes."]}}